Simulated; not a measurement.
{"formula": "Ca3La2Pd2", "space_group": "C2/m", "property": "electric field gradients and quadrupole couplings", "method": {"name": "r²SCAN", "program": "our DFT code", "known_error": "In our tests on 74 crystals, none a known magnet or with a U, 83 quadrupole couplings lay typically 10% from the measured ones, but small ones can be far off, and in four salts with nearly degenerate d orbitals Fe's Mössbauer splittings were mostly 1.6 to 3 times too large."}, "notes": ["The gradients are for atoms at rest. Vzz is the tensor's principal value of largest size. A coupling is the size of eQVzz/h, for the isotope's tabulated quadrupole moment Q (Stone, IAEA, INDC(NDS)-0833, 2021). A site's number counts its element's sites in the structure's order.", "The gradient at Pd is what is left of large parts that cancel. In our repeats of gradients over 0.3 × 10²¹ V/m² that passed our other checks, our DFT code's and VASP's sizes differed by over a quarter at 3 of 36 sites of Pd and 12 of 55 of Pt.", "The gradients are those of the magnetic state, whose order, uneven filling of the orbitals or slight distortion can give a site a gradient or an asymmetry that the structure's symmetry forbids. Where it makes a site's atoms differ, the largest is given. An NQR line leaves out the hyperfine field of that order, which would split it.", "The remaining notes are on the crystal's structure and ground state.", "r²SCAN can give a metal moments that are too large, or that the real one lacks, and can choose the wrong order."], "caution": "Some of these results are doubtful; see the notes after them.", "values": {"sites": {"Ca1": {"Vzz_1e21_V_per_m2": 2.06, "asymmetry": 0.54, "isotope": "43Ca", "quadrupole_coupling_size_MHz": 2.03, "highest_NQR_line_MHz": 0.421}, "Ca2": {"Vzz_1e21_V_per_m2": -0.86, "asymmetry": 0.14, "isotope": "43Ca", "quadrupole_coupling_size_MHz": 0.851, "highest_NQR_line_MHz": 0.182}, "La": {"Vzz_1e21_V_per_m2": 3.45, "asymmetry": 0.5, "Vzz_axis": "at 80° to its shortest bond (to Pd)", "isotope": "139La", "quadrupole_coupling_size_MHz": 17.2, "highest_NQR_line_MHz": 3.59}, "Pd": {"Vzz_1e21_V_per_m2": -11.4, "asymmetry": 0.47, "isotope": "105Pd", "quadrupole_coupling_size_MHz": 182, "highest_NQR_line_MHz": 52.4}}}, "structure": {"cell": {"a": 12.901, "b": 3.959, "c": 9.433, "beta": 114.08}, "sites": [["Ca", "2a", 0, 0, 0], ["Ca", "4i", 0.1206, 0, 0.4272], ["La", "4i", 0.3237, 0, 0.1849], ["Pd", "4i", 0.3222, 0, 0.7727]], "relaxed_in": "r²SCAN", "starting_structure": "a calculated one from the Alexandria database"}, "ground_state": {"method": "r²SCAN", "program": "our DFT code", "energy_above_hull_meV_per_atom": 43, "magnetic_order": "ferromagnetic", "kind_of_order_is_decided_in_this_method": false}, "notes_on_the_results": {"notes": ["At Ca1, Ca2 and Pd, a coarser mesh of k-points may change the gradient by up to a quarter, or by 0.04 × 10²¹ V/m² where it is small.", "The remaining notes are on the crystal's structure and ground state.", "The magnetic order is undecided, since a rougher run with opposed spins, which are slight within the atomic spheres, ended near or below parallel spins and wasn't followed up."]}, "run_times": {"this_property": ["Our DFT code, r²SCAN single point with electric field gradients, 2 runs (7 atoms, spin-polarised): 1.9 min (960 k-points) and 4.0 min (2,100 k-points) on 16 vCPUs (AMD EPYC)."]}}